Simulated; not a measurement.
{"formula": "KMgF3", "space_group": "Pm-3m", "property": "relaxed structure and ground state", "method": {"name": "r²SCAN+D3", "program": "dft", "in_general": "The crystal is relaxed with density functional theory in a plane-wave PAW code, using r²SCAN+D3, with spin. That is r²SCAN, a meta-GGA functional, with the D3(BJ) correction for dispersion forces. DFT starts from a learned potential's guess (PET-MAD or PET-OMat) where that lies near the starting structure, and from the starting structure too where the guess goes far. A few collinear magnetic orders are tried wherever a moment survives, and the relaxation keeps the starting symmetry unless such an order lowers it. All this is at 0 K, for perfectly ordered crystals, without zero-point energy, spin–orbit coupling or a Hubbard U. D3 adds an attraction between pairs of atoms, whose strength goes by their elements and their numbers of neighbours. It is used with Becke–Johnson damping and without its three-body term. D4 has one, but its pair terms differ too, since they depend on charges and have other fitted numbers. In the binding between layers, chains or molecules, that difference outweighed the triples in about half of 38 crystals that we compared. For some elements the pairs' strength can change abruptly with the number of neighbours, which put steps of up to 75 meV per atom in the energies of their measured crystals as we scaled the cells. Such steps turned up with Cr, Mn, Fe, Co, Ni, Ge, Mo, Tc, Ru, Pd, In, Sn, W, Re, Tl and Pb, though seldom with some of them."}, "structure": {"cell": {"a": 3.963}, "sites": [["K", "1a", 0, 0, 0], ["Mg", "1b", 0.5, 0.5, 0.5], ["F", "3c", 0, 0.5, 0.5]], "relaxed_in": "r²SCAN+D3", "starting_structure": "a measured one from the Crystallography Open Database", "before_relaxation": {"space_group": "Pm-3m", "cell": {"a": 3.99}, "sites": [["K", "1a", 0, 0, 0], ["Mg", "1b", 0.5, 0.5, 0.5], ["F", "3c", 0, 0.5, 0.5]]}}, "values": {"volume_Å3_per_atom": 12.45, "density_g_per_cm3": 3.21, "formation_energy_eV_per_atom": -3.619, "band_gap_eV": 8.41, "least_direct_gap_eV": 8.72, "magnetic_order": "none"}, "measured": ["Measured at an unlisted temperature: a = 3.990 Å (Chakhmouradian et al., Physics and Chemistry of Minerals, 2001; COD 9006966). The relaxed volume is 2.0% smaller."], "notes_on_the_results": {"notes": ["Relaxed KMgF₃: space group Pm-3m, 5 atoms in the primitive cell, 12.45 Å³ per atom, 3.21 g/cm³", "Neighbours: K has 12 F at 2.80 Å [KF₁₂ cuboctahedron]. Mg has 6 F at 1.98 Å [MgF₆ octahedron]. F has 2 Mg at 1.98 Å (180° apart) and 4 K at 2.80 Å. The shortest K–Mg distance is 3.43 Å, K–K 3.96 Å and Mg–Mg 3.96 Å.", "Formation energy: −3.619 eV per atom, from bcc K (space group Im-3m), hcp Mg (space group P6_3/mmc) and F₂ molecules.", "Magnetism: no moments survive from a start with parallel spins.", "Band gap (r²SCAN+D3): 8.41 eV, indirect, from R to Γ. The least direct gap is 8.72 eV, at Γ."]}, "run_times": {"this_calculation": ["r²SCAN+D3 single point, 2 runs (5 atoms): 1 s (686 k-points) and 2 s (128 k-points, spin-polarised) on 4 vCPUs (AMD EPYC).", "r²SCAN+D3 relaxation (5 atoms, 128 k-points, 4 steps): 2 s on 4 vCPUs (AMD EPYC).", "r²SCAN+D3 single point with band energies, 2 runs (5 atoms, 128 k-points): 1 s (bands at 4 k-points) and 2 s (bands at 44 k-points) on 4 vCPUs (AMD EPYC).", "s-dftd3, D3 dispersion energies at several volumes (5 atoms): 1 s on 4 vCPUs (Intel Xeon).", "Together these used 36 vCPU-seconds."]}}